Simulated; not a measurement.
{"formula": "Pb2MgNpO8", "space_group": "Cmmm", "property": "electric field gradients and quadrupole couplings", "method": {"name": "r²SCAN", "program": "dft", "known_error": "In our tests on 74 crystals, none a known magnet or with a U, 83 quadrupole couplings lay typically 10% from the measured ones, but small ones can be far off, and in four salts with nearly degenerate d orbitals Fe's Mössbauer splittings were mostly 1.6 to 3 times too large."}, "notes": ["The gradients are for atoms at rest. Vzz is the tensor's principal value of largest size. A coupling is the size of eQVzz/h, for the isotope's tabulated quadrupole moment Q (Stone, IAEA, INDC(NDS)-0833, 2021). A site's number counts its element's sites in the structure's order.", "Spin–orbit coupling is left out, which can move the gradients at and beside Pb and Np. In our tests it moved some heavy elements' by next to nothing, and Bi's in Bi₂Se₃ by over half.", "We haven't compared a gradient at Pb with measurement, so the known error doesn't cover it.", "The gradients are those of the magnetic state, whose order, uneven filling of the orbitals or slight distortion can give a site a gradient or an asymmetry that the structure's symmetry forbids. Where it makes a site's atoms differ, the largest is given. An NQR line leaves out the hyperfine field of that order, which would split it.", "The remaining notes are on the crystal's structure and ground state.", "A partly filled 5f shell has several states in r²SCAN, and a calculation can end in one that is up to 0.1 eV per atom above the lowest, with another gap and another ranking of the magnetic orders.", "The ground state's moments on neptunium are the spins alone, without the orbital moments that spin–orbit coupling brings. The real moments on neptunium, and their order, may be quite different, or they may vanish.", "r²SCAN puts the filled 5f levels of neptunium too high and the empty ones too low, so the real gap may be much wider than r²SCAN's, as it was by 1.5 to 2 eV in our tests of three dioxides.", "With spin–orbit coupling a gap in r²SCAN is usually too narrow, so it needn't be nearer the real one than the gap without.", "r²SCAN can choose the wrong magnetic order, or give one to a crystal that really has none."], "structure": {"cell": {"a": 7.081, "b": 7.076, "c": 6.492}, "sites": [["Pb", "4k", 0, 0, 0.2419], ["Mg", "2b", 0.5, 0, 0], ["Np", "2c", 0.5, 0, 0.5], ["O", "4g", 0.2023, 0, 0], ["O", "4h", 0.1933, 0, 0.5], ["O", "8n", 0, 0.3161, 0.2632]], "relaxed_in": "r²SCAN", "starting_structure": "a calculated one from the Alexandria database"}, "values": {"sites": {"Pb": {"Vzz_1e21_V_per_m2": 21.5, "asymmetry": 0.75}, "Mg": {"Vzz_1e21_V_per_m2": 0.79, "asymmetry": 0.46, "Vzz_axis": "along b", "isotope": "25Mg", "quadrupole_coupling_size_MHz": 3.79, "highest_NQR_line_MHz": 1.1}, "Np": {"Vzz_1e21_V_per_m2": null}, "O1": {"Vzz_1e21_V_per_m2": -12.2, "asymmetry": 0.43, "isotope": "17O", "quadrupole_coupling_size_MHz": 7.54, "highest_NQR_line_MHz": 2.19}, "O2": {"Vzz_1e21_V_per_m2": -8.85, "asymmetry": 0.24, "isotope": "17O", "quadrupole_coupling_size_MHz": 5.48, "highest_NQR_line_MHz": 1.63}, "O3": {"Vzz_1e21_V_per_m2": 5.9, "asymmetry": 0.43, "isotope": "17O", "quadrupole_coupling_size_MHz": 3.65, "highest_NQR_line_MHz": 1.06}}}, "ground_state": {"method": "r²SCAN", "program": "dft", "energy_above_hull_meV_per_atom": 35, "magnetic_order": "antiferromagnetic"}, "notes_on_the_results": {"notes": ["In 10²¹ V/m², Vzz comes out as +25.6 (asymmetry 0.65) at Np. That isn't given as a value, since the f shell may be partly filled, and this calculation can't be relied on for which of its orbitals are filled."]}, "run_times": {"this_property": ["r²SCAN single point with electric field gradients (24 atoms, 128 k-points, spin-polarised): 48 s on 16 vCPUs (Intel Xeon)."]}}